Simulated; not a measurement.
{"formula": "K8PaO6", "space_group": "R-3", "property": "magnetic ground state among collinear orders", "method": {"name": "r²SCAN+rVV10", "program": "dft", "known_error": "On compounds of Ce, Yb and the actinides in our tests, it told rightly whether a magnet has a net moment or is an antiferromagnet in 29 of 41, and gave moments to 30 of 43 that have no magnetic order. Its competing phases and elements may have used any of our builds. Put on one zero, their energies agreed within 0.13 meV per atom in nine of ten, but about one magnetic run in fifty ended in another state."}, "notes": ["The values leave out spin–orbit coupling.", "Few compounds of Pa have been made, so a missing competing phase is likelier than usual."], "caution": "Some of these results are doubtful; see the notes after them.", "structure": {"cell": {"a": 6.586, "c": 31.526}, "sites": [["K", "6c", 0, 0, 0.3333], ["K", "18f", 0, 0.3624, 0.0839], ["Pa", "3a", 0, 0, 0], ["O", "18f", 0, 0.2727, 0.9582]], "relaxed_in": "r²SCAN+rVV10", "starting_structure": "a calculated one from the Alexandria database"}, "values": {"magnetic_order": "none", "kind_of_order_is_decided_in_this_method": true, "net_moment_μB_per_formula_unit": 0.0}, "ground_state": {"method": "r²SCAN+rVV10", "program": "dft", "energy_above_hull_meV_per_atom": 0}, "notes_on_the_results": {"notes": ["No moments survive from a start with parallel spins.", "r²SCAN puts the filled 5f levels of protactinium too high and the empty ones too low, which can close a gap. Such salts are usually insulators, so the real crystal may well have a gap."]}}